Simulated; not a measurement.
{"formula": "Fe2B2O5", "space_group": "P1", "property": "band gap", "method": {"name": "HSE06, without phonons or spin–orbit coupling", "program": "dft", "known_error": "In our tests on 44 magnetic insulators of 3d metals, HSE06 missed the measured gap, mostly an edge of absorption, by 0.7 eV on average, and was usually too wide."}, "notes": ["Whether the gap is direct is judged in the zone of the magnetic cell, which is twice as large as the crystal's primitive cell and folds its bands.", "Excitations within a partly filled d shell can absorb light far below this gap.", "The remaining notes are on the crystal's structure and ground state.", "r²SCAN+U can choose the wrong magnetic order, or give one to a crystal that really has none."], "caution": "The crystal's structure or ground state is in some doubt; see the notes after the results.", "values": {"band_gap_eV": 3.24, "gap_type": "indirect, but nearly direct", "least_direct_gap_eV": 3.27, "sizes_of_the_largest_moments_within_atomic_spheres_μB": {"Fe": 3.45}}, "measured": ["Measured on Fe2B2O5 (P-1): band gap 3.6 eV (absorption edge from diffuse reflectance)."], "structure": {"cell": {"a": 3.167, "b": 4.977, "c": 6.44, "alpha": 68.79, "beta": 88.47, "gamma": 87.11}, "sites": [["Fe", "1a", 0, 0, 0], ["Fe", "1a", 0.4931, 0.51, 0.5945], ["B", "1a", 0.558, 0.4456, 0.1095], ["B", "1a", 0.9189, 0.0803, 0.4948], ["O", "1a", 0.0187, 0.1856, 0.6559], ["O", "1a", 0.4934, 0.7322, 0.0585], ["O", "1a", 0.5135, 0.3115, 0.9616], ["O", "1a", 0.6744, 0.2909, 0.3295], ["O", "1a", 1.0033, 0.8119, 0.4934]], "relaxed_in": "r²SCAN+U (U = 2.5 eV on Fe)", "starting_structure": "a calculated one from the Alexandria database"}, "ground_state": {"method": "r²SCAN+U", "program": "dft", "energy_above_hull_meV_per_atom": 65, "band_gap_eV": 2.61, "magnetic_order": "antiferromagnetic"}, "notes_on_the_results": {"notes": ["The remaining notes are on the crystal's structure and ground state.", "Another structure of this formula, one from the Materials Project in space group P-1, lies 57 meV per atom below the crystal.", "The lowest calculated mixture of competing phases rests on the fitted energy of Fe, with which that metal's compounds are usually off by 0.1 eV for each of its atoms, and seldom by over 0.3. Alloys and other metal-rich compounds of Fe are left out in r²SCAN+U, and one of them might lower the mixture."]}, "run_times": {"this_property": ["HSE06 single point with band energies (18 atoms, 48 k-points, bands at 4 k-points, spin-polarised): 51 s on 16 vCPUs (AMD EPYC)."]}}